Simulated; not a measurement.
{"formula": "Os2O3F7", "space_group": "P2_1/c", "property": "magnetic ground state among collinear orders", "method": {"name": "r²SCAN+rVV10", "program": "dft", "known_error": "On insulators without a U in our tests, it told rightly whether a magnet has a net moment or is an antiferromagnet in 124 of 135, missed measured ordered moments by 0.4 μB on average, and gave an order to 9 of 22 that really have none. Its competing phases and elements may have used any of our builds. Put on one zero, their energies agreed within 0.13 meV per atom in nine of ten, but about one magnetic run in fifty ended in another state."}, "notes": ["The moments are spins alone, and a site's is that within a sphere whose radius is about 0.4 of its atom's shortest bond. That holds only a third to three quarters of a 4d or 5d ion's spin.", "A label such as Os1 counts that element's sites, in the structure's order.", "The values with spin–orbit coupling rest on a further run, with no atom moved and the spins started along c. All the others leave it out.", "Without a U, the gap in r²SCAN+rVV10 of a compound with moments on an open d shell can be several times too narrow.", "With spin–orbit coupling a gap in r²SCAN+rVV10 is usually too narrow, so it needn't be nearer the real one than the gap without.", "The magnetic orders were compared without spin–orbit coupling, which is strong on Os, and can change which is lowest."], "caution": "Some of these results are doubtful; see the notes after them.", "values": {"magnetic_order": "ferrimagnetic", "kind_of_order_is_decided_in_this_method": false, "net_moment_μB_per_formula_unit": 1.5, "magnetisation_T": 0.11, "site_moments_μB": {"Os1": [1.32, -1.32], "F2": [0.14, -0.14], "F3": [0.06, -0.06], "F4": [0.05, -0.05], "F5": [0.15, -0.15], "F6": [0.16, -0.16], "F7": [0.16, -0.16]}, "with_spin_orbit": {"sizes_of_spin_moments_μB": {"Os": {"from": 0.0, "to": 1.28}, "F": {"from": 0.0, "to": 0.16}}, "net_spin_moment_μB_per_formula_unit": 1.45}, "without_it_on_the_same_k_points": {"sizes_of_spin_moments_μB": {"Os": {"from": 0.0, "to": 1.32}, "F": {"from": 0.0, "to": 0.16}}, "net_spin_moment_μB_per_formula_unit": 1.5}, "list_of_orders": [{"order": "spins opposed in all of the Os1–Os1 pairs at 4.84 Å, all at 4.93 Å and none at 6.02 Å", "energy_meV_per_magnetic_atom": -1.1}, {"order": "spins opposed in all of the Os1–Os1 pairs at 4.84 Å, all at 4.93 Å and half at 6.02 Å", "energy_meV_per_magnetic_atom": -1.0}, {"order": "spins opposed in all of the Os1–Os1 pairs at 4.84 Å, all at 4.93 Å and all at 6.02 Å", "energy_meV_per_magnetic_atom": -1.0}, {"order": "spins opposed in all of the Os1–Os1 pairs at 4.84 Å, none at 4.93 Å and half at 6.02 Å", "energy_meV_per_magnetic_atom": -0.8}, {"order": "the ground state's order (spins opposed in half of the Os1–Os1 pairs at 4.84 Å, half at 4.93 Å and half at 6.02 Å)", "energy_meV_per_magnetic_atom": -0.4}, {"order": "parallel spins", "energy_meV_per_magnetic_atom": 0}]}, "structure": {"cell": {"a": 5.348, "b": 9.771, "c": 12.049, "beta": 99.06}, "sites": [["Os", "4e", 0.0048, 0.2475, 0.0001], ["Os", "4e", 0.3542, 0.509, 0.2216], ["O", "4e", 0.4047, 0.0771, 0.8434], ["O", "4e", 0.4561, 0.5708, 0.8566], ["O", "4e", 0.4975, 0.6601, 0.2514], ["F", "4e", 0.023, 0.563, 0.2299], ["F", "4e", 0.0941, 0.6678, 0.6394], ["F", "4e", 0.0959, 0.1596, 0.6452], ["F", "4e", 0.1996, 0.5911, 0.053], ["F", "4e", 0.1946, 0.0972, 0.0543], ["F", "4e", 0.2765, 0.6752, 0.4463], ["F", "4e", 0.2833, 0.1722, 0.4501]], "relaxed_in": "r²SCAN+rVV10", "starting_structure": "a measured one from the Crystallography Open Database"}, "ground_state": {"method": "r²SCAN+rVV10", "program": "dft", "energy_above_hull_meV_per_atom": 7}, "notes_on_the_results": {"notes": ["By their coarse meshes of k-points, the list's energies can be several meV off.", "The magnetic order is undecided, since the lowest states are too close to rank with confidence. One of them has opposed spins and no net moment, and the values are for another. Spins are opposed in half of the Os1–Os1 pairs at 4.84 Å and in half at 4.93 Å.", "No state is clearly lower than this one, of those found from 18 collinear starts. The list's distances and energies, per magnetic atom, are from rougher runs with fewer k-points, on the structure relaxed from parallel spins. With the full k-points, and relaxed only where that promised a gain, this state lies 0.4 meV per magnetic atom below parallel spins. Relaxing this order promised next to no gain, so its structure is the one to which the parallel start relaxed. The gap depends on the order: in r²SCAN+rVV10 and on the same k-points, another state, with opposed spins and no net moment, has a gap that is 0.11 eV wider. The list leaves out further states, from −0.6 up. The atoms that count as magnetic here are half of the Os.", "The ground state's band edges weren't searched for again with spin–orbit coupling, so its gap with that may be too wide."]}}